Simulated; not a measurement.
{"formula": "Sr2ZnWO6", "space_group": "P2_1/c", "property": "lattice thermal conductivity", "of": {"temperature_K": 300}, "method": {"name": "the phonons' Boltzmann equation with three-phonon, four-phonon and isotope scattering, and wave-like tunnelling between branches, on forces from r²SCAN", "program": "The DFT code, phono3py 4.13 and FourPhonon 1.3, with our own scripts for the force constants", "known_error": "In our test of r²SCAN near 300 K on 44 crystals that are bonded in three dimensions, it lay typically 13% above single crystals' measured values and 50% above polycrystals', and one in ten was off by a factor of 2."}, "notes": ["The conductivity is a mean over directions, for the perfect lattice as it is at 0 K, whether or not that survives to this temperature.", "The force constants were fitted to the forces in 70 randomly displaced supercells, with Born charges found by perturbation theory with r²SCAN.", "The strongest bonds set the cubic forces' share, which says little of a loosely held atom.", "The carriers' medians are weighted by the heat that each mode carries, and that of the free path needn't be the product of the other two. These medians follow whichever modes still carry the heat, so more scattering can raise them.", "Branches are counted from the lowest at each wavevector.", "The phonons' mesh has 315 wavevectors, and a listed mode's share of the heat is that of all its equivalent wavevectors together. The modes nearest Γ also stand for the longer waves that the mesh misses, so their shares, and those of the lowest frequencies, depend on the mesh.", "Tunnelling between branches is in the conductivity, and is left out of the shares of the heat and of the medians.", "The grains' walls are taken to scatter every phonon. The values by axis within one grain have the bulk crystal's tunnelling.", "An element's sites are numbered in the order in which the structure lists them.", "Wavevectors q are in the reciprocal axes of the conventional cell.", "The values leave out spin–orbit coupling.", "The remaining notes are on the crystal's structure and ground state.", "In a wide-gap oxide of Ti, V, Nb, Ta, Mo or W, the gap in r²SCAN is typically 0 to 15% below the measured edge of absorption, by our tests.", "With spin–orbit coupling a gap in r²SCAN is usually too narrow, so it needn't be nearer the real one than the gap without."], "values": {"conductivity_W_per_m_K": 2.6, "conductivity_by_axis_W_per_m_K": {"a": 2.7, "b": 2.6, "c": 2.7}, "principal_conductivities_W_per_m_K": [2.4, 2.6, 2.8], "isotopically_pure_conductivity_W_per_m_K": 2.6, "conductivity_in_100_nm_grains_W_per_m_K": 2.3, "conductivity_by_axis_within_one_100_nm_grain_W_per_m_K": {"a": 2.3, "b": 2.3, "c": 2.3}, "frequency_below_which_heat_is_carried_in_100_nm_grains_cm-1": {"50%": 78, "90%": 363}, "percent_of_heat_by_the_lowest_three_branches_in_100_nm_grains": 50, "lattice_thermal_diffusivity_mm2_per_s": 0.98, "isochoric_heat_capacity_MJ_per_m3_K": 2.68, "heat_carriers": {"median_free_path_nm": 8.4, "median_speed_km_per_s": 2.4, "median_lifetime_ps": 3.7, "percent_of_heat_capacity_that_carries_half_the_heat": 1.3}, "frequency_below_which_heat_is_carried_cm-1": {"50%": 64, "90%": 347}, "percent_of_heat_by_frequency_cm-1": {"0 to 50": 30, "50 to 100": 34, "100 to 150": 12, "150 to 200": 6, "200 to 250": 3, "250 to 300": 2, "300 to 350": 3, "350 to 400": 3, "400 to 450": 2, "over 450": 5}, "percent_of_heat_by_branch": {"1": 15, "2": 24, "3": 18, "4": 3, "5": 2, "6": 2, "7 to 60": 37}, "modes_that_carry_the_most_heat": [{"branch": 3, "at": "q = (1/7, 0, −1/5)", "equivalent_wavevectors": 2, "frequency_cm-1": 53, "speed_km_per_s": 5.8, "lifetime_ps": 13, "percent_of_heat": 4.3}, {"branch": 2, "at": "q = (0, 1/9, 0)", "equivalent_wavevectors": 2, "frequency_cm-1": 22, "speed_km_per_s": 3.3, "lifetime_ps": 38, "percent_of_heat": 2.9}, {"branch": 3, "at": "q = (0, 1/9, 0)", "equivalent_wavevectors": 2, "frequency_cm-1": 37, "speed_km_per_s": 5.4, "lifetime_ps": 14, "percent_of_heat": 2.8}, {"branch": 3, "at": "q = (1/7, 0, 0)", "equivalent_wavevectors": 2, "frequency_cm-1": 61, "speed_km_per_s": 5.5, "lifetime_ps": 7.6, "percent_of_heat": 2.2}, {"branch": 2, "at": "q = (0, 0, 1/5)", "equivalent_wavevectors": 2, "frequency_cm-1": 27, "speed_km_per_s": 3.3, "lifetime_ps": 20, "percent_of_heat": 2.1}, {"branch": 2, "at": "q = (1/7, 1/9, −1/5)", "equivalent_wavevectors": 4, "frequency_cm-1": 35, "speed_km_per_s": 3.0, "lifetime_ps": 14, "percent_of_heat": 1.9}, {"branch": 3, "at": "q = (0, 0, 1/5)", "equivalent_wavevectors": 2, "frequency_cm-1": 46, "speed_km_per_s": 5.3, "lifetime_ps": 6.4, "percent_of_heat": 1.8}, {"branch": 3, "at": "q = (1/7, 1/9, 0)", "equivalent_wavevectors": 4, "frequency_cm-1": 68, "speed_km_per_s": 4.9, "lifetime_ps": 4.3, "percent_of_heat": 1.6}], "heat_capacity_weighted_anharmonic_linewidth_percent_of_frequency": 3.5, "cubic_forces_at_classical_thermal_displacements_percent_of_harmonic": 15, "four_phonon_percent_of_heat_carrying_phonons_scattering": 12, "tunnelling_percent_of_conductivity": 20}, "structure": {"cell": {"a": 5.627, "b": 5.607, "c": 9.713, "beta": 125.35}, "sites": [["Sr", "4e", 0.2524, 0.017, 0.7495], ["Zn", "2a", 0, 0, 0], ["W", "2d", 0.5, 0, 0.5], ["O", "4e", 0.2077, 0.0063, 0.2609], ["O", "4e", 0.2666, 0.7173, 0.0273], ["O", "4e", 0.3125, 0.2373, 0.0279]], "relaxed_in": "r²SCAN", "starting_structure": "a measured one from the Crystallography Open Database"}, "ground_state": {"method": "r²SCAN", "program": "dft", "energy_above_hull_meV_per_atom": 0, "magnetic_order": "none"}, "notes_on_the_results": {"notes": ["The direction of the lowest principal value lies 21° from the normal to a and b.", "The conductivity would be 12% higher without four-phonon scattering, and unchanged in the relaxation-time approximation.", "Our own correction for the longest sound waves, which phono3py's mesh samples poorly, gives 11% of the conductivity.", "Tunnelling isn't calculated again for the mean values without four-phonon scattering, with one isotope of each element and in grains, but is held at 0.51 W/(m K).", "By the fitted force constants, the lowest optical mode at Γ is 73 cm⁻¹, with 56% of its kinetic energy on Sr and 44% on O (21% on O2 and 21% on O3); and the lowest mode of the waves that double the cell, at q = (0, 0, 1/2), is 53 cm⁻¹, moving the atoms mostly along b, with 46% of its kinetic energy on Sr, 24% on O (12% on O3 and 11% on O2) and 22% on W.", "A separate calculation of its harmonic spectrum, by frozen waves, found no imaginary mode at its own wavevectors."]}, "run_times": {"this_property": ["Drawing of randomly displaced supercells: 2 s on 4 vCPUs (AMD EPYC).", "r²SCAN single point, 74 runs: from 11 s (60 atoms, 2×2×2 k-mesh) to 29 s (100 atoms, 2×2×2 k-mesh) on 16 vCPUs (AMD EPYC), summing to 20 min.", "r²SCAN DFPT permittivity and Born charges with their ground state (20 atoms, 36 k-points, further k-points of its own for the field's response): 20 s on 16 vCPUs (AMD EPYC).", "phono3py and FourPhonon, phonon Boltzmann transport with three-phonon scattering and randomly sampled four-phonon processes, after a fit of force constants to given forces (20 atoms, 315 three-phonon q-points): 5.2 min on 16 vCPUs (Intel Xeon).", "Together these used 6.9 vCPU-hours."]}}